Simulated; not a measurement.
{"material": "amorphous Ta₆₈Hf₃₂ oxide", "nominal_atomic_percent": {"Hf": 9.58, "O": 70.06, "Ta": 20.36}, "how_its_cells_were_made": "The learned potential PET-MAD-S 1.6 cooled 6 melts of about 98 atoms (starting temperature 4300 to 4500 K) at 95 to 99 K/ps, with its pressure corrected to DFT's, to 45% of their starting temperature, and then to 300 K in a few ps. VASP, in r²SCAN+rVV10 without spin, then relaxed each glass's atoms and volume at 0 K. Springs kept the hot anions from pairing. So fast a quench leaves more disorder than a real glass has, and the composition may really crystallise or unmix.", "cell": "Number 4 of 6. One cell's values scatter about the glass's.", "atoms_in_the_cell": {"Hf": 10, "O": 70, "Ta": 20}, "structure": {"method": "A learned potential's quench, last relaxed in r²SCAN+rVV10 by our DFT code.", "cubic_cell_side_angstrom": 10.955, "positions_angstrom": {"Hf": [[5.09, 4.67, 10.64], [8.47, 4.43, 0.52], [2.76, 9.99, 2.7], [5.08, 1.22, 9.09], [7.97, 9.09, 7.66], [6.99, 2.23, 5.81], [10.38, 6.94, 0.99], [2.37, 6.46, 2.52], [10.65, 9.76, 9.09], [1.7, 1.04, 10.28]], "O": [[3.23, 10.81, 6.51], [3.71, 1.4, 10.78], [4.63, 3.28, 9.11], [3.29, 7.58, 9.94], [4.28, 6.89, 3.43], [8.44, 10.15, 9.49], [7.28, 3.89, 4.77], [1.08, 8.54, 8.37], [0.84, 10.26, 2.37], [6.19, 0.92, 0.01], [7.02, 4.05, 10.0], [0.42, 7.0, 2.95], [5.96, 0.33, 4.73], [2.25, 10.16, 10.84], [1.51, 3.04, 7.22], [2.83, 8.29, 1.68], [9.91, 4.07, 8.72], [0.46, 0.42, 5.72], [10.54, 0.25, 10.76], [8.58, 2.42, 6.92], [9.46, 10.44, 3.39], [1.34, 6.09, 0.81], [0.16, 2.02, 3.43], [2.88, 5.32, 7.78], [9.38, 7.9, 8.46], [8.33, 0.9, 4.89], [6.4, 3.75, 7.26], [1.24, 3.05, 9.79], [5.42, 6.0, 8.94], [0.85, 0.39, 8.45], [7.1, 7.38, 6.77], [3.03, 9.09, 4.4], [5.35, 8.68, 5.35], [2.02, 6.5, 4.76], [4.96, 3.25, 1.16], [1.58, 2.24, 1.16], [10.76, 8.65, 5.13], [8.2, 3.56, 2.31], [9.34, 8.43, 1.88], [8.13, 9.31, 5.55], [3.23, 7.86, 7.03], [2.4, 2.07, 5.05], [4.12, 5.85, 1.21], [10.83, 6.26, 6.71], [10.78, 8.72, 10.93], [5.52, 8.19, 0.68], [3.3, 1.16, 2.75], [10.51, 4.2, 0.71], [6.92, 9.12, 3.29], [8.84, 6.88, 4.7], [8.11, 5.37, 7.85], [8.34, 0.07, 1.36], [6.8, 6.37, 3.49], [3.03, 1.56, 8.44], [5.39, 1.35, 6.95], [4.42, 10.33, 1.49], [0.76, 6.03, 9.23], [5.02, 6.1, 5.89], [7.16, 1.54, 8.86], [4.61, 10.19, 9.53], [2.98, 4.6, 10.37], [9.6, 10.25, 7.25], [6.61, 5.58, 0.9], [10.19, 4.88, 4.31], [8.87, 2.48, 10.42], [9.27, 6.12, 10.39], [2.02, 4.33, 2.56], [6.16, 9.94, 7.57], [8.96, 5.89, 1.99], [6.4, 1.28, 2.54]], "Ta": [[10.17, 10.03, 1.45], [6.19, 5.66, 7.34], [4.81, 1.43, 1.44], [8.42, 4.92, 3.6], [7.11, 7.84, 4.78], [10.82, 6.68, 4.85], [3.91, 9.18, 10.88], [1.36, 4.1, 0.54], [8.15, 3.37, 8.49], [9.96, 6.0, 8.49], [1.81, 2.48, 3.26], [2.74, 3.65, 8.63], [2.24, 7.09, 8.51], [5.58, 6.8, 1.89], [8.06, 0.79, 10.48], [3.65, 7.43, 5.26], [1.85, 1.24, 6.76], [9.95, 10.33, 5.31], [7.51, 10.95, 3.34], [5.04, 10.5, 6.18]]}}, "density": {"method": "The volume that VASP's r²SCAN+rVV10 gave after the learned potential's quench.", "known_error": "It was 4% from the measured density (root mean square) in 45 oxide glasses and dense films.", "g_per_cm3": 8.24}, "thermal_conductivity": {"method": "Calculated by the harmonic theory of Allen and Feldman, in r²SCAN+rVV10 without spin, by our plane-wave PAW DFT code. That relaxed the cell's atoms again at its volume, to 0.003 eV/Å, and found its force constants by perturbation theory, at 500 eV and Γ. They were interpolated to 4×4×4 wavevectors, with the long-ranged forces of the Born charges. A mode's diffusivity sums its couplings to the others by the heat flux, and we gave that sum's delta function a Gaussian's standard deviation of 1.1 meV, which is four spacings of the lower half of the modes. The modes have Bose–Einstein statistics, and the structure is frozen at every temperature. Anharmonicity, the long free paths of sound waves, any electrons' heat and a film's interfaces are left out.", "known_error": "It usually reads low, and it failed its check on films. For about 55 bulk oxide glasses at room temperature, it gave a median 0.8 of the measured value, and 0.65 to 1.1 for eight in ten. About a quarter of those were measured as diffusivities, which we multiplied by our own heat capacities. For 19 oxide and nitride films the median was 0.8 too, but that range was 0.5 to 1.6, and it predicted the changes between one laboratory's films no better than assuming none. In–Zn and In–Ga–Zn oxides read 0.45 to 0.75, and no oxide of Hf or Zr could be checked. Other temperatures are nearly unchecked, and the cold values can be much lower still, as Si₃N₄'s was at 100 K.", "at_300_k_w_per_m_k": 0.723, "along_x_y_and_z_at_300_k_w_per_m_k": [0.684, 0.69, 0.794], "by_temperature_w_per_m_k": {"100 K": 0.356, "150 K": 0.488, "200 K": 0.589, "250 K": 0.666, "300 K": 0.723, "400 K": 0.798, "500 K": 0.841, "600 K": 0.868}}, "dielectric_response": {"method": "Perturbation theory in r²SCAN+rVV10 by our DFT code, on a shifted 2×2×2 mesh, with the ions' part from the harmonic modes at Γ. One soft mode can dominate that part in a cell.", "known_error": "These weren't themselves checked against measurements. In 356 oxide cells both constants were a median 2% above those of a method in VASP, whose static constant erred by about 25% against measured oxides. That one was 1.6 to 1.8 times too high for five of nine films with much La or Zr, and only 0.4 to 0.6 of the four highest measured constants, those of Nb₂O₅, SrTa₂O₆, LaLuO₃ and a bismuth borate.", "electronic_dielectric_constant": 4.38, "static_dielectric_constant": 20.6, "mean_born_charges_e": {"Hf": 5.17, "O": -2.47, "Ta": 6.07}}, "run_times": ["r²SCAN+rVV10 relaxation, perturbation theory with a field and Allen–Feldman sums in our DFT code (100 atoms): 708 s on 16 vCPUs (AMD EPYC)."]}